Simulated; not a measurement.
{"material": "WSeTe on PtTeSe", "family": "stacked monolayers of transition-metal dichalcogenides", "design": {"first": "PtTeSe", "second": "WSeTe"}, "what": "The band offsets of one monolayer on another. The barrier for an electron is the second sheet's conduction edge less the first's, and for a hole the first's valence edge less the second's. Where a sheet's two faces are of different elements, the one named last faces the other sheet. A polar sheet's free structure may be given either way up. No sheet's stability was tested. Structures are Cartesian, in Å.", "method": "Each free sheet is relaxed in r²SCAN+rVV10 within its structure type, after a rough relaxation in PBEsol. Its band edges against the vacuum are HSE06's, with r²SCAN's shift by spin–orbit coupling. A slightly strained common cell, relaxed in r²SCAN+rVV10, adds the dipole that joining makes. It stands for a twisted or incommensurate stack, on which the spacing and binding depend. The sheets' mixing of states and screening of each other are left out, as are excitons, and an alloy is one ordered cell. All is in VASP, without spin polarisation.", "check_against_measurements": {"summary": "Five measured barriers for electrons, all between dichalcogenides of Mo, W or Pt, were missed by 0.07 eV on average, and the difference between two that share a sheet by 0.13 eV, against 0.29 for predicting no change. Three are differences of excitons' energies that neglect their binding, so are probably too small (Baranowski 2017, Catanzaro 2023, Zhao 2024), one is converted from a valence offset (Li 2021, with Goryca 2019's gaps), and the only one from tunnelling spectra was missed by 0.26 eV (Zhang 2025). No polar sheet, no sheet of Zr, Hf or Pd, and no gap or binding energy was checked.", "properties": {"barrier for electrons": {"bar": "missed, with only five measured junctions and four independent changes, where it asks for six of each (their error in a change was 0.13 eV, against 0.29 for predicting none)", "least_change_taken_as_resolved": "0.3 eV"}}, "failed": {"barrier for holes": "an error in a change of 1.12 eV, against a bar of 0.35 and 1.07 for predicting no change, mostly through three doubtful measurements among nine"}}, "caution": "Some of these results are doubtful; see the notes after them.", "first": {"name": "PtTeSe", "formula": "PtTeSe", "structure_type": "octahedra, like CdI₂", "edges_against_the_facing_vacuum_eV": {"r2SCAN": {"valence": -5.848, "conduction": -4.722}, "HSE06": {"valence": -5.997, "conduction": -4.565}, "HSE06_with_spin_orbit_shift": {"valence": -5.727, "conduction": -4.596}}, "edges_in_this_cell's_zone": ["Γ", "0.82 Å⁻¹ from Γ"], "gap_eV": 1.131, "least_direct_gap_eV": 1.656, "vacuum_rise_from_far_to_facing_side_eV": 0.883, "before_relaxing": {"symbols": ["Se", "Pt", "Te"], "cell": [[3.6608, 0.0, 0.0], [-1.8304, 3.170346, 0.0], [0.0, 0.0, 17.188142]], "positions": [[-0.0, 2.113564, 7.0], [0.0, 0.0, 8.444454], [1.8304, 1.056782, 10.188142]]}, "relaxed": {"symbols": ["Se", "Pt", "Te"], "cell": [[3.832608, 0.0, 0.0], [-1.916304, 3.319136, 0.0], [0.0, 0.0, 16.727501]], "positions": [[-0.0, 2.212757, 7.0], [-0.0, 0.0, 8.309944], [1.916304, 1.106379, 9.727501]]}}, "second": {"name": "WSeTe", "formula": "WTeSe", "structure_type": "trigonal prisms, like MoS₂", "edges_against_the_facing_vacuum_eV": {"r2SCAN": {"valence": -4.731, "conduction": -3.255}, "HSE06": {"valence": -4.903, "conduction": -3.104}, "HSE06_with_spin_orbit_shift": {"valence": -4.648, "conduction": -3.154}}, "edges_in_this_cell's_zone": ["K", "K"], "gap_eV": 1.493, "least_direct_gap_eV": 1.493, "vacuum_rise_from_far_to_facing_side_eV": -0.772, "before_relaxing": {"symbols": ["Se", "W", "Te"], "cell": [[3.3667, 0.0, 0.0], [-1.68335, 2.915648, 0.0], [0.0, 0.0, 17.626594]], "positions": [[-0.0, 1.943765, 7.0], [0.0, 0.0, 8.681272], [-0.0, 1.943765, 10.626594]]}, "relaxed": {"symbols": ["Se", "W", "Te"], "cell": [[3.420132, 0.0, 0.0], [-1.710066, 2.961921, 0.0], [0.0, 0.0, 17.471381]], "positions": [[-0.0, 1.974614, 7.0], [-0.0, 0.0, 8.614194], [-0.0, 1.974614, 10.471381]]}}, "alignment": "type II, with electrons in PtTeSe and holes in WSeTe, 0.36 eV apart", "barriers_from_first_into_second_eV": {"electron": 1.132, "hole": -0.771}, "stack": {"principal_strains": [[0.0153, 0.0153], [-0.0147, -0.0147]], "spacing_A": 3.659, "rigid_binding_meV_per_A2": 16.71, "rise_of_second_sheet_by_the_dipole_eV": -0.309, "before_relaxing": {"symbols": ["Se", "Pt", "Te", "Se", "Pt", "Te", "Se", "Pt", "Te", "Se", "W", "Te", "Se", "W", "Te", "Se", "W", "Te", "Se", "W", "Te"], "cell": [[6.740025, 0.0, 0.0], [3.370012, 5.837032, 0.0], [0.0, 0.0, 23.627882]], "positions": [[2.246675, 0.0, 9.727501], [0.0, 0.0, 8.417557], [4.49335, 3.891355, 7.0], [5.616687, 1.945677, 9.727501], [3.370012, 1.945677, 8.417557], [4.49335, -0.0, 7.0], [2.246675, 3.891355, 9.727501], [6.740025, 3.891355, 8.417557], [1.123338, 1.945677, 7.0], [3.680012, 2.115677, 16.627882], [1.995006, 3.088516, 15.013688], [3.680012, 2.115677, 13.156501], [7.050025, 2.115677, 16.627882], [5.365019, 3.088516, 15.013688], [7.050025, 2.115677, 13.156501], [5.365019, 5.034194, 16.627882], [0.31, 0.17, 15.013688], [5.365019, 5.034194, 13.156501], [8.735031, 5.034194, 16.627882], [3.680012, 0.17, 15.013688], [8.735031, 5.034194, 13.156501]]}, "relaxed": {"symbols": ["Se", "Pt", "Te", "Se", "Pt", "Te", "Se", "Pt", "Te", "Se", "W", "Te", "Se", "W", "Te", "Se", "W", "Te", "Se", "W", "Te"], "cell": [[6.740025, 0.0, 0.0], [3.370012, 5.837032, 0.0], [0.0, 0.0, 23.847146]], "positions": [[2.250001, 0.007091, 9.670794], [-0.000928, 0.000343, 8.391436], [4.49395, 3.893593, 7.0], [5.610875, 1.946096, 9.676751], [3.369487, 1.945856, 8.382264], [4.49376, -0.001672, 7.000163], [2.247903, 3.883974, 9.67468], [6.740044, 3.890711, 8.389333], [1.120957, 1.945094, 7.001223], [3.680051, 2.115717, 16.846274], [1.996259, 3.089536, 15.213878], [3.678498, 2.115851, 13.327992], [7.051125, 2.115935, 16.846975], [5.365977, 3.085768, 15.214704], [7.054307, 2.116455, 13.33135], [5.365275, 5.033396, 16.847146], [0.310613, 0.17104, 15.215492], [5.363271, 5.028792, 13.33833], [8.735214, 5.034651, 16.846908], [3.679913, 0.170772, 15.214657], [8.733772, 5.038614, 13.334211]]}}, "notes_on_the_results": {"warnings": ["Whatever its alignment is said to be, the junction has next to no gap, by HSE06's or r²SCAN's edges or at the k-points of the strained stack. Electrons can then cross between the sheets, which the stack's coarse k-mesh counts badly, so the dipole, the barriers and the type of alignment are unreliable."]}, "run_times": ["r²SCAN+rVV10 relaxation of a free sheet in VASP, on 8×8 k-points (3 atoms): 278 s on 16 vCPUs (AMD EPYC).", "r²SCAN and HSE06 bands of a free sheet in VASP, on 12×12 k-points (3 atoms): 87 s on 16 vCPUs (Intel Xeon).", "r²SCAN bands of a free sheet with spin–orbit coupling in VASP, on 24×24 k-points (3 atoms): 518 s on 16 vCPUs (AMD EPYC).", "r²SCAN+rVV10 relaxation of a free sheet in VASP, on 9×9 k-points (3 atoms): 325 s on 16 vCPUs (Intel Xeon).", "r²SCAN and HSE06 bands of a free sheet in VASP, on 18×18 k-points (3 atoms): 241 s on 16 vCPUs (Intel Xeon).", "r²SCAN bands of a free sheet with spin–orbit coupling in VASP, on 36×36 k-points (3 atoms): 333 s on 16 vCPUs (AMD EPYC).", "r²SCAN+rVV10 search for the stack's spacing in VASP, on 3×3 k-points (21 atoms): 422 s on 16 vCPUs (AMD EPYC).", "r²SCAN+rVV10 relaxation of the stack in VASP, on 3×3 k-points (21 atoms): 481 s on 16 vCPUs (AMD EPYC).", "r²SCAN+rVV10 energy and dipole of the stack in VASP, on 3×3 k-points (21 atoms): 187 s on 16 vCPUs (AMD EPYC).", "r²SCAN+rVV10 energy and dipole of the stack's lower sheet in VASP, on 3×3 k-points (9 atoms): 92 s on 16 vCPUs (AMD EPYC).", "r²SCAN+rVV10 energy and dipole of the stack's upper sheet in VASP, on 3×3 k-points (12 atoms): 103 s on 16 vCPUs (AMD EPYC)."]}